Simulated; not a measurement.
{"formula": "C10H10CoN12O2", "space_group": "P2_1/c", "property": "relaxed structure and formation energy", "method": {"name": "r²SCAN+rVV10", "program": "dft", "known_error": "On molecular and organic crystals with hydrogen in our tests, none with a Hubbard U, it put 14 formation energies 0.1 eV per atom below their measured enthalpies, and made volumes 5% too small, on average. Its competing phases and elements may have used any of our builds. Put on one zero, their energies agreed within 0.13 meV per atom in nine of ten, but about one magnetic run in fifty ended in another state."}, "notes": ["The hull is built from a list of measured and predicted phases of these elements, in the same method. Most of those were relaxed by a learned potential and then loosely by DFT, which in a few left the potential's cell as it was.", "In our tests the cohesive energies of 22 transition metals missed by 0.4 eV per atom on average, and a compound carries its elements' errors in proportion.", "The formation energy leaves out zero-point energy, which matters with so much hydrogen.", "The cohesive energy is relative to free atoms, and not to free molecules.", "An organic compound can lie far above the hull and still keep, since its bonds change only over high barriers.", "The groups are judged by their atoms' distances, and leave out bonds to metals.", "A label such as C1 counts that element's sites, in the structure's order.", "The formation energy is relative to ferromagnetic fcc Co (lower in r²SCAN+rVV10 than its usual form), graphite, O₂ molecules, N₂ molecules and H₂ molecules.", "Our list of phases has no other structure of this formula, so none was compared.", "Without a U, the gap in r²SCAN+rVV10 of a compound with moments on an open d shell can be several times too narrow.", "r²SCAN+rVV10 can choose the wrong magnetic order, or give one to a crystal that really has none."], "caution": "Some of these results are doubtful; see the notes after them.", "values": {"formation_energy_eV_per_atom": -0.06, "energy_above_hull_meV_per_atom": 246, "cohesive_energy_eV_per_atom": 4.88, "band_gap_eV": 1.67, "gap_is_direct": true, "least_direct_gap_eV": 1.67, "density_g_per_cm3": 1.92, "volume_Å3_per_atom": 9.64, "magnetic_order": "ferromagnetic", "kind_of_order_is_decided_in_this_method": false, "net_moment_μB_per_formula_unit": 3.0, "covalent_groups_of_non_metals_per_formula_unit": {"C5H3N6": 2, "H2O": 2}, "dimensions_of_bonding": 0, "is_polar": false, "nearest_neighbours_Å": {"O–H": 0.98, "C–H": 1.08, "N–N": 1.31, "C–N": 1.33, "Co–O": 2.07}, "neighbours": {"Co": "2 O at 2.07 Å and 4 N (2 at 2.10 and 2 at 2.15 Å) [CoO₂N₄ octahedron, angles 79 to 101°]", "C1": "1 N at 1.35 Å and 2 C at 1.39 and 1.44 Å", "C2": "2 N at 1.33 and 1.34 Å and 1 C at 1.44 Å", "C3, C4 and C5": "1 H at 1.08 to 1.09 Å, 1 N at 1.33 to 1.34 Å and 1 C at 1.39 Å (N–C–C 121 to 122°)", "O": "2 H at 0.98 and 1.00 Å (109° apart) and 1 Co at 2.07 Å", "N1": "2 C at 1.33 and 1.35 Å (117° apart) and 1 Co at 2.15 Å", "N2": "1 N at 1.34 Å, 1 C at 1.34 Å (N–N–C 105°) and 1 Co at 2.10 Å", "N3": "1 N at 1.33 Å and 1 C at 1.33 Å (N–N–C 105°)", "N4": "2 C at 1.33 and 1.34 Å (117° apart)", "N5 and N6": "2 N at 1.31 to 1.34 Å (109 to 110° apart)", "H1, H3 and H5": "1 C at 1.08 to 1.09 Å", "H2": "1 O at 1.00 Å, facing 1 N at 1.70 Å (O–H···N 175°)", "H4": "1 O at 0.98 Å, facing 1 N at 1.83 Å (O–H···N 163°)"}, "lowest_mixture_of_other_formulas": [{"formula": "C3H6N6", "space_group": "P2_1/c", "share_of_atoms": 0.571, "formation_energy_eV_per_atom": -0.23}, {"formula": "C", "share_of_atoms": 0.162}, {"formula": "NH4CH2O2N", "space_group": "Ibam", "share_of_atoms": 0.105, "formation_energy_eV_per_atom": -0.731, "structure_is_from": "the Materials Project"}, {"formula": "N2", "space_group": "P4_2/mnm", "share_of_atoms": 0.095, "formation_energy_eV_per_atom": -0.047, "structure_is_from": "the Materials Project"}, {"formula": "Co3O4", "space_group": "Fd-3m", "share_of_atoms": 0.067, "formation_energy_eV_per_atom": -1.409, "structure_is_from": "the Materials Project"}], "energy_above_that_mixture_meV_per_atom": 246}, "structure": {"cell": {"a": 6.083, "b": 11.239, "c": 10.396, "beta": 108.29}, "sites": [["Co", "2a", 0, 0, 0], ["C", "4e", 0.0422, 0.2454, 0.5708], ["C", "4e", 0.1242, 0.7044, 0.3714], ["C", "4e", 0.1113, 0.1267, 0.586], ["C", "4e", 0.2807, 0.2212, 0.9435], ["C", "4e", 0.3485, 0.1598, 0.4592], ["O", "4e", 0.2481, 0.5265, 0.6863], ["N", "4e", 0.1284, 0.1778, -0.0003], ["N", "4e", 0.1919, 0.5912, 0.3952], ["N", "4e", 0.2265, 0.7442, 0.7897], ["N", "4e", 0.2645, 0.0838, 0.531], ["N", "4e", 0.3391, 0.5731, 0.3251], ["N", "4e", 0.3594, 0.6717, 0.2622], ["H", "4e", 0.0388, 0.0661, 0.6433], ["H", "4e", 0.2497, 0.6072, 0.7266], ["H", "4e", 0.3508, 0.1598, 0.8859], ["H", "4e", 0.4057, 0.5063, 0.6879], ["H", "4e", 0.4726, 0.1258, 0.4131]], "relaxed_in": "r²SCAN+rVV10", "before_relaxation": {"source": "a measured one from the Crystallography Open Database", "space_group": "P2_1/c", "cell": {"a": 6.068, "b": 11.422, "c": 10.791, "beta": 107.13}, "sites": [["Co", "2a", 0, 0, 0], ["C", "4e", 0.0513, 0.2479, 0.5722], ["C", "4e", 0.113, 0.7019, 0.3672], ["C", "4e", 0.1157, 0.1309, 0.5833], ["C", "4e", 0.2878, 0.2213, 0.9466], ["C", "4e", 0.3509, 0.1622, 0.4593], ["O", "4e", 0.2531, 0.5386, 0.67], ["N", "4e", 0.1373, 0.1772, 0.0028], ["N", "4e", 0.1776, 0.59, 0.3881], ["N", "4e", 0.2152, 0.7459, 0.7898], ["N", "4e", 0.2659, 0.0872, 0.5278], ["N", "4e", 0.3247, 0.5732, 0.3185], ["N", "4e", 0.3465, 0.6711, 0.2598], ["H", "4e", 0.051, 0.0813, 0.6314], ["H", "4e", 0.255, 0.5988, 0.712], ["H", "4e", 0.3516, 0.1723, 0.8975], ["H", "4e", 0.377, 0.5142, 0.682], ["H", "4e", 0.4566, 0.1351, 0.4187]]}}, "measured": ["Measured at an unlisted temperature: a = 6.068 Å, b = 11.422 Å, c = 10.791 Å and β = 107.13° (Acta Crystallographica E, 2007; COD 2213787). The relaxed volume is 5.6% smaller. In the measured cell, the relaxed fractional coordinates put every atom within 0.24 Å of its measured place."], "notes_on_the_results": {"notes": ["DFT reaches this structure both by itself and after a learned potential has taken the relaxation's first steps. No distortion of lower symmetry was looked for, except any that an order of spins or orbitals brings, so the crystal may be unstable against one.", "The lowest orders that were compared lie within 1 meV per magnetic atom of each other, so in this method the crystal would order only below about 10 K, if at all, unless other pairs of spins couple more strongly.", "Its volume ends 6% smaller than in the measured structure from which it began. The calculation leaves out thermal and zero-point expansion.", "The strongest bonds, judged by their lengths, form separate CoC₁₀O₂N₁₂H₁₀ groups, and the shortest contact between those is N–H at 1.70 Å. Between atoms other than H it is O–N at 2.69 Å.", "The magnetic order is undecided, since the lowest states are too close to rank with confidence.", "The band gap is direct, at the zone-boundary point k = (0.5, 0, 0). Both edges of the gap belong to the minority spin. The valence bands are as high at Γ, to within 0.01 eV. Here k is in the reciprocal axes of the conventional cell."]}, "run_times": {"relaxation_and_ground_state": ["The learned potential PET-OMat, first guess at the structure, which DFT may not use (70 atoms): 40 s on 4 vCPUs (AMD EPYC).", "r²SCAN+rVV10 single point, 12 runs: from 9 s (70 atoms, 12 k-points, spin-polarised, light settings) to 46 s (140 atoms, 6 k-points, spin-polarised, light settings) on 16 vCPUs, summing to 5.1 min.", "r²SCAN+rVV10 relaxation, 5 runs (70 atoms, spin-polarised): from 26 s (20 k-points, 2 steps) to 92 s (60 k-points, 2 steps) on 16 vCPUs, summing to 5.5 min.", "r²SCAN+rVV10 single point with band energies, 2 runs (70 atoms, 60 k-points, spin-polarised): 83 s (bands at 50 k-points) and 1.7 min (bands at 59 k-points) on 16 vCPUs (Intel Xeon).", "Together these used 3.7 vCPU-hours."]}}